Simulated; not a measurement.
{"formula": "CuAu4Zn7", "space_group": "P-1", "property": "Mössbauer parameters", "of": {"nucleus": "197Au"}, "method": {"name": "r²SCAN", "program": "dft", "known_error": "Those of linear gold(I) were 11 to 38% too small, and those of square-planar gold(III) up to 1.9 mm/s off, most of all where the measured one is near zero."}, "notes": ["Spin–orbit coupling is left out, which can move the gradients at and beside Au. In our tests it moved some heavy elements' by next to nothing, and Bi's in Bi₂Se₃ by over half."], "caution": "Some of these results are doubtful; see the notes after them.", "structure": {"cell": {"a": 4.979, "b": 5.443, "c": 7.173, "alpha": 108.2, "beta": 100.03, "gamma": 94.01}, "sites": [["Cu", "1a", 0, 0, 0], ["Au", "2i", 0.2267, 0.375, 0.6826], ["Au", "2i", 0.2903, 0.9292, 0.3145], ["Zn", "1c", 0, 0.5, 0], ["Zn", "2i", 0.1907, 0.8579, 0.6623], ["Zn", "2i", 0.2728, 0.4308, 0.3313], ["Zn", "2i", 0.4766, 0.2372, 0.0071]], "relaxed_in": "r²SCAN", "starting_structure": "a calculated one from the Alexandria database"}, "values": {"sites": {"Au1": {"isomer_shift_mm_per_s": null, "quadrupole_splitting_mm_per_s": 0.6, "Vzz_1e21_V_per_m2": 5.38, "asymmetry": 0.53, "Vzz_axis": "at 79° to its shortest bond (to Zn)"}, "Au2": {"isomer_shift_mm_per_s": null, "quadrupole_splitting_mm_per_s": -0.75, "Vzz_1e21_V_per_m2": -6.82, "asymmetry": 0.47, "Vzz_axis": "at 17° to its shortest bond (to Cu)"}}}, "ground_state": {"method": "r²SCAN", "program": "dft", "energy_above_hull_meV_per_atom": 37, "magnetic_order": "none"}, "notes_on_the_results": {"notes": ["The parameters are for atoms at rest. Velocities are for the γ ray of 77.3 keV. The splitting has the sign of eQVzz, for the ground level's tabulated quadrupole moment Q of +547 mb (Stone, IAEA, INDC(NDS)-0833, 2021). A site's number counts its element's sites in the structure's order.", "At Au1 the isomer shift comes out as +2.42 mm/s.", "At Au1, a coarser mesh of k-points changes the quadrupole splitting by 0.07 mm/s.", "At Au2 the isomer shift comes out as +1.61 mm/s.", "At Au2, a coarser mesh of k-points changes the quadrupole splitting by 0.06 mm/s.", "By Löwdin's projections in the DFT code, Au1's d orbitals hold 9.77 electrons, and dxy + dx²−y² − (dxz + dyz)/2 − dz² is −0.01, with z along the axis of Vzz; Au2's d orbitals hold 9.78 electrons, and dxy + dx²−y² − (dxz + dyz)/2 − dz² is 0.00, with z along the axis of Vzz. These counts move charge from anions to cations, so they compare only between sites with like neighbours, and to about 0.03 electron. A positive imbalance makes Vzz more positive, but uneven p orbitals, which aren't counted, often outweigh it.", "The isomer shift is against a source in Pt, from the density at the nucleus by a straight line that is fitted to the measured shifts of 12 sites. It misses those by nearly a fifth of their range, so the shift isn't given as a value."]}, "run_times": {"this_property": ["r²SCAN single point with electric field gradients (12 atoms, 1,120 k-points): 77 s on 16 vCPUs (Intel Xeon).", "r²SCAN single point with electric field gradients on a coarser k-mesh as a check (12 atoms, 540 k-points): 65 s on 4 vCPUs (Intel Xeon).", "r²SCAN single point (12 atoms, 480 k-points): 39 s on 16 vCPUs (AMD EPYC).", "Together these used 35 vCPU-minutes."]}}